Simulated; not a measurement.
{"formula": "C4H6I2S3", "space_group": "P2_1/c", "property": "Bader charges", "method": {"name": "r²SCAN+rVV10, with Bader's analysis of the density", "program": "our DFT code", "known_error": "In our tests on over 100 crystals, our DFT code's and VASP's mean charges of an element differed by 0.01 e in the median, and by about 0.3 e at most, in perchlorates, where our DFT code's match a calculation with all the electrons."}, "notes": ["Sites are numbered by element in the order of the structure's list, and are given only where an element's atoms differ by 0.05 e or more.", "A Bader charge is not an oxidation state: in a salt it's usually smaller, and in an alloy it also counts how the atoms share the space.", "Our own script averages the atoms' charges, and gives any maximum of the density on a bond between two like atoms of a non-metal or metalloid to those atoms.", "The values leave out spin–orbit coupling.", "The remaining notes are on the crystal's structure and ground state.", "In a crystal of molecules, the gap in r²SCAN+rVV10 was typically 35 to 45% narrower than by G₀W₀ in our tests.", "With spin–orbit coupling a gap in r²SCAN+rVV10 is usually too narrow, so it needn't be nearer the real one than the gap without."], "caution": "The crystal's structure or ground state is in some doubt; see the notes after the results.", "values": {"mean_charges_e": {"C": -0.22, "H": 0.07, "S": 0.23, "I": -0.12}, "charges_of_unlike_sites_e": {"C1": -0.7, "C2": -0.12, "C3": 0.04, "C4": -0.11, "S1": 0.32, "S2": 0.1, "S3": 0.29, "I1": 0.08, "I2": -0.31}, "mean_basin_volumes_Å3": {"C": 9.3, "H": 6.3, "S": 25.4, "I": 44.8}}, "structure": {"cell": {"a": 8.576, "b": 8.882, "c": 13.04, "beta": 103.02}, "sites": [["C", "4e", 0.0353, 0.2385, 0.4886], ["C", "4e", 0.1988, 0.1996, 0.3251], ["C", "4e", 0.2523, 0.0518, 0.3789], ["C", "4e", 0.3185, 0.0699, 0.4959], ["H", "4e", 0.1591, 0.1842, 0.2402], ["H", "4e", 0.1555, 0.5307, 0.8635], ["H", "4e", 0.2942, 0.2161, 0.8396], ["H", "4e", 0.348, 0.0075, 0.3442], ["H", "4e", 0.3631, 0.5365, 0.0333], ["H", "4e", 0.4143, 0.1537, 0.5134], ["S", "4e", 0.0246, 0.2161, 0.8605], ["S", "4e", 0.1028, 0.694, 0.4485], ["S", "4e", 0.1698, 0.1233, 0.5688], ["I", "4e", 0.3298, 0.5401, 0.5833], ["I", "4e", 0.4157, 0.629, 0.2847]], "relaxed_in": "r²SCAN+rVV10", "starting_structure": "a measured one from the Crystallography Open Database"}, "ground_state": {"method": "r²SCAN+rVV10", "program": "our DFT code", "energy_above_hull_meV_per_atom": 80, "magnetic_order": "none"}, "notes_on_the_results": {"notes": ["The remaining notes are on the crystal's structure and ground state.", "The ground state's band edges weren't searched for again with spin–orbit coupling, so its gap with that may be too wide."]}, "run_times": {"this_property": ["Our DFT code, r²SCAN+rVV10 single point with Bader charges (60 atoms, 48 k-points): 46 s on 16 vCPUs (Intel Xeon)."]}}